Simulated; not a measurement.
{"material": "amorphous Hf₅₅Mg₄₀La₅ oxide", "nominal_atomic_percent": {"Hf": 21.36, "La": 1.94, "Mg": 15.53, "O": 61.17}, "how_its_cells_were_made": "The learned potential PET-MAD-S 1.6 cooled 6 melts of about 100 atoms (starting temperature 4300 to 4500 K) at 96 to 99 K/ps, with its pressure corrected to DFT's, to 45% of their starting temperature, and then to 300 K in a few ps. VASP, in r²SCAN+rVV10 without spin, then relaxed each glass's atoms and volume at 0 K. Springs kept the hot anions from pairing. So fast a quench leaves more disorder than a real glass has, and the composition may really crystallise or unmix.", "cell": "Number 4 of 6. One cell's values scatter about the glass's.", "atoms_in_the_cell": {"Hf": 21, "La": 2, "Mg": 15, "O": 60}, "structure": {"method": "A learned potential's quench, last relaxed in r²SCAN+rVV10 by our DFT code.", "cubic_cell_side_angstrom": 10.847, "positions_angstrom": {"Hf": [[5.49, 7.0, 2.55], [4.11, 10.75, 1.89], [3.19, 2.82, 10.32], [6.24, 9.64, 9.42], [8.4, 3.26, 5.0], [4.06, 7.76, 7.97], [9.72, 9.55, 3.87], [5.41, 5.68, 10.0], [9.03, 8.83, 8.21], [10.41, 3.88, 8.1], [10.62, 0.93, 9.33], [0.44, 6.94, 2.5], [1.15, 1.44, 4.22], [6.63, 8.59, 5.69], [9.8, 6.44, 6.03], [2.2, 5.25, 7.51], [3.11, 10.36, 9.67], [0.67, 3.28, 1.49], [4.29, 1.09, 4.85], [5.15, 3.89, 6.14], [8.82, 1.46, 1.56]], "La": [[5.76, 3.15, 2.18], [7.02, 2.78, 9.3]], "Mg": [[0.31, 4.47, 4.31], [9.46, 8.68, 0.47], [7.15, 0.25, 3.91], [8.34, 6.42, 3.25], [8.56, 5.22, 0.78], [0.69, 10.68, 1.28], [3.04, 4.53, 3.91], [2.26, 1.65, 7.63], [1.88, 5.96, 10.42], [3.29, 8.18, 0.77], [6.63, 0.55, 6.95], [1.07, 8.5, 8.33], [7.34, 5.85, 7.95], [9.84, 0.96, 6.35], [3.2, 6.91, 5.08]], "O": [[7.07, 9.45, 7.51], [4.82, 7.71, 6.05], [3.63, 1.32, 9.07], [9.85, 7.56, 4.26], [4.28, 5.96, 3.55], [9.83, 0.18, 0.2], [2.5, 1.42, 5.75], [4.39, 3.03, 4.22], [6.91, 7.69, 3.86], [8.05, 1.86, 6.37], [9.53, 10.71, 7.96], [5.81, 4.61, 7.91], [10.4, 2.62, 4.96], [9.33, 6.93, 1.53], [10.51, 8.0, 7.03], [5.47, 0.83, 3.07], [1.56, 6.22, 4.1], [2.33, 7.29, 6.99], [1.41, 10.63, 8.6], [6.69, 4.31, 5.08], [8.02, 7.24, 6.72], [8.87, 4.77, 7.23], [3.41, 4.95, 5.91], [0.29, 2.06, 7.57], [8.2, 9.88, 5.14], [10.85, 9.07, 2.2], [0.62, 5.32, 9.0], [2.56, 3.49, 8.34], [4.78, 6.8, 0.62], [8.49, 10.51, 2.57], [2.44, 10.11, 0.76], [1.77, 7.08, 1.11], [4.4, 8.76, 2.44], [0.07, 5.0, 2.3], [0.14, 1.38, 2.36], [7.89, 2.2, 3.38], [5.7, 10.46, 5.34], [6.92, 5.46, 2.07], [2.82, 0.39, 3.44], [9.24, 5.11, 4.5], [10.44, 8.52, 9.61], [3.53, 5.92, 9.02], [4.45, 9.69, 8.24], [2.13, 4.25, 0.48], [7.44, 5.27, 9.95], [9.4, 2.64, 9.31], [7.14, 1.96, 0.7], [7.93, 8.84, 10.03], [9.53, 3.32, 1.05], [0.01, 10.76, 4.93], [2.7, 8.3, 9.53], [5.86, 7.33, 8.8], [0.48, 4.96, 6.39], [6.61, 0.65, 8.95], [5.01, 3.79, 10.59], [1.19, 1.88, 10.6], [5.19, 1.96, 6.54], [4.88, 9.98, 0.05], [1.66, 3.27, 3.38], [3.87, 1.79, 1.09]]}}, "density": {"method": "The volume that VASP's r²SCAN+rVV10 gave after the learned potential's quench.", "known_error": "It was 4% from the measured density (root mean square) in 45 oxide glasses and dense films.", "g_per_cm3": 6.96}, "thermal_conductivity": {"method": "Calculated by the harmonic theory of Allen and Feldman, in r²SCAN+rVV10 without spin, by our plane-wave PAW DFT code. That relaxed the cell's atoms again at its volume, to 0.003 eV/Å, and found its force constants by perturbation theory, at 500 eV and Γ. They were interpolated to 4×4×4 wavevectors, with the long-ranged forces of the Born charges. A mode's diffusivity sums its couplings to the others by the heat flux, and we gave that sum's delta function a Gaussian's standard deviation of 1.2 meV, which is four spacings of the lower half of the modes. The modes have Bose–Einstein statistics, and the structure is frozen at every temperature. Anharmonicity, the long free paths of sound waves, any electrons' heat and a film's interfaces are left out.", "known_error": "It usually reads low, and it failed its check on films. For about 55 bulk oxide glasses at room temperature, it gave a median 0.8 of the measured value, and 0.65 to 1.1 for eight in ten. About a quarter of those were measured as diffusivities, which we multiplied by our own heat capacities. For 19 oxide and nitride films the median was 0.8 too, but that range was 0.5 to 1.6, and it predicted the changes between one laboratory's films no better than assuming none. In–Zn and In–Ga–Zn oxides read 0.45 to 0.75, and no oxide of Hf or Zr could be checked. Other temperatures are nearly unchecked, and the cold values can be much lower still, as Si₃N₄'s was at 100 K.", "at_300_k_w_per_m_k": 0.765, "along_x_y_and_z_at_300_k_w_per_m_k": [0.763, 0.764, 0.768], "by_temperature_w_per_m_k": {"100 K": 0.377, "150 K": 0.523, "200 K": 0.632, "250 K": 0.71, "300 K": 0.765, "400 K": 0.832, "500 K": 0.869, "600 K": 0.891}}, "dielectric_response": {"method": "Perturbation theory in r²SCAN+rVV10 by our DFT code, on a shifted 2×2×2 mesh, with the ions' part from the harmonic modes at Γ. One soft mode can dominate that part in a cell.", "known_error": "These weren't themselves checked against measurements. In 356 oxide cells both constants were a median 2% above those of a method in VASP, whose static constant erred by about 25% against measured oxides. That one was 1.6 to 1.8 times too high for five of nine films with much La or Zr, and only 0.4 to 0.6 of the four highest measured constants, those of Nb₂O₅, SrTa₂O₆, LaLuO₃ and a bismuth borate.", "electronic_dielectric_constant": 3.67, "static_dielectric_constant": 15.5, "mean_born_charges_e": {"Hf": 4.68, "La": 4.14, "Mg": 2.09, "O": -2.3}}, "run_times": ["r²SCAN+rVV10 relaxation, perturbation theory with a field and Allen–Feldman sums in our DFT code (98 atoms): 682 s on 16 vCPUs (AMD EPYC)."]}